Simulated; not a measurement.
{"film": "amorphous In–Ga–Zn oxide (In:Ga:Zn = 3:2:1)", "defect": "one H in an oxygen vacancy", "method": "Plane-wave PAW DFT in VASP 6.6.1, with the potentials In_d, Ga_d_GW, Zn, O and H, at 450 eV, in a periodic amorphous cell of about 72 metal atoms, made self-consistent at the one k-point (¼, ¼, ¼). Each run begins with a rough one in PBEsol, which in a charged cell gives a BRMIX warning, as it starts from neutral atoms. Every run is a single point at a structure that r²SCAN relaxed in our DFT code, in a cell that a learned potential had quenched. A defect's structure is a minimum from a search about one site. It needn't be the lowest there, nor its charge the stable one. The cell has one defect for about 100 O, and a uniform background cancels any charge. Its O are matched to the perfect film's by the least movement, which also names any vacant site, and a distance from the defect is from the nearest of that site and its H. r²SCAN and LAK are meta-GGAs, and HSE06 is a screened hybrid. A quadrupole coupling, as NMR sees it, is C_Q = eQV_zz/h, where V_zz is the largest principal value in size of the electric field gradient at the nucleus, with the atoms at rest and no spin. η is that tensor's asymmetry, from 0 to 1, and near 1 the sign of C_Q means little. Q is 2.85783 for ²H, −25.58 for ¹⁷O, 772 for ¹¹⁵In, 107 for ⁷¹Ga and 122 for ⁶⁷Zn, in mb (Pyykkö, Mol. Phys. 116, 1328, 2018), the last good to 8%. The cores are frozen, so their polarisation is left out. The atoms described are any H, any hydroxyl's O, the nearest metal to any H on metal and, where electrons are trapped, the nearby metal or pair of metals whose spheres gain most s electrons in r²SCAN. Beside an H, those must also match the metals that hold the electrons in our DFT code. If that leaves no O or no metal, the most changed one is added, which is that within 4 Å whose 1s level the defect moves most, up or down. In, Ga and Zn count as bonded to O within 2.65, 2.35 and 2.5 Å, and to H within 2.45, 2.2 and 2.25, and H to O within 1.3.", "film's_making": "The film is modelled by 8 cubic, periodic and stoichiometric cells of 174 atoms, with no surface and no hydrogen of their own. A learned potential cooled each from a melt, at 10 K/ps from 1,900 to 700 K, at no pressure. r²SCAN relaxed the cells to zero pressure, though a cube keeps a shear stress of about 1 GPa, and aged them: it put a vacancy (neutral, and +2) or a proton at each O, or a hydride beside each metal atom, relaxed, undid that and relaxed again, and kept any form that was over 0.04 eV lower with no O–O or metal–metal bond. A wider search can still find lower ones. A sputtered or ALD film isn't made so, and its structure may differ.", "known_errors": "Against PySCF's r²SCAN with all electrons in 11 small molecules, the gradients at In, Ga and Zn were on average 10 to 12% too small with the usual potentials, and 2 to 4% with semicore ones, which free the next s and p shells. With either they were about 4% too small at O, and 3% too large at H. In four cells of amorphous InGaZnO₄, semicore potentials raised In's by 10%, Ga's by 9% and Zn's by 4%. No value here is corrected for that. In five defects' cells with the usual potentials, a cutoff of 600 eV or four k-points moved an element's in r²SCAN by under 1% on average. No larger cell was tried, and no second code has repeated a film.", "lab_check": "Against seven measured couplings of Zn, Ga and O in crystalline oxides and hydroxides, r²SCAN's median miss was 20%, which misses our bar of 15%, LAK's 20% and HSE06's 18%. r²SCAN's were 20 to 26% too small at three Ga, 43% at the one Zn, and up to 17% too large at three O. With semicore potentials, which we tried afterwards, its median miss was 18%. We found none at In or H, or in a film.", "series": "Quadrupole couplings: single H atoms in oxygen vacancies in amorphous In–Ga–Zn oxide (In:Ga:Zn = 3:2:1)", "cell": {"name": "cell 1, site 154", "atoms_with_no_defect": "In36 Ga24 Zn12 O102", "side_Å": 13.07, "film's_density_g/cm³": 6.15}, "charge": "+1", "hydrogen_is": "H on metal", "metals_about_the_vacant_site_in_the_perfect_film": "In3Ga", "atoms_within_4_Å_of_the_defect_or_described_below,_by_their_numbers_in_this_cell,_xyz_in_Å": "the vacant site: -0.04 0.06 -0.20; H 173: 0.00 0.00 0.00; In 8: 1.81 -0.18 0.34; In 30: -0.87 -1.80 0.71; O 142: -1.69 0.72 -2.01; In 31: -0.46 -0.80 -2.59; O 76: 1.21 -2.29 0.68; Ga 50: -1.49 2.22 -1.00; O 83: -2.54 -0.59 1.08; O 166: -1.06 -2.31 -1.35; O 78: 2.54 1.18 -1.15; O 101: 2.04 0.28 2.28; O 130: -0.03 3.22 -0.66; O 131: 1.57 -0.99 -2.83; O 163: -2.11 2.47 0.80; O 140: -0.26 -2.15 2.99; In 2: -2.59 1.05 2.41; O 132: 3.48 -1.29 -0.56; Ga 55: 3.22 -0.22 -2.15; Zn 61: 0.95 1.15 3.58; O 120: -0.95 0.44 3.75", "nuclei": [{"nucleus": "²H of atom 173", "is": "an H on metal", "neighbours_(and_how_many_O_each_metal_has)": "In at 1.85 Å (4 O), In at 2.12 Å (5 O); nearest O at 2.67 and 2.72 Å", "C_Q_MHz": {"r²SCAN": 0.035, "LAK": 0.036, "HSE06": 0.035}, "η": {"r²SCAN": 0.58, "LAK": 0.58, "HSE06": 0.58}}, {"nucleus": "¹⁷O of atom 142", "is": "the most changed O within 4 Å", "neighbours_(and_how_many_O_each_metal_has)": "Ga at 1.82 Å (4 O), In at 2.04 Å (4 O), In at 2.18 Å (5 O)", "from_the_defect_Å": 2.54, "in_the_perfect_film": "Ga at 1.85 Å (4 O), In at 2.06 Å (5 O), In at 2.12 Å (5 O)", "moved_from_there_Å": 0.26, "in_the_perfect_film_in_r²SCAN": {"C_Q_MHz": 5.25, "η": 0.23}, "C_Q_MHz": {"r²SCAN": 5.8, "LAK": 5.41, "HSE06": 6.04}, "η": {"r²SCAN": 0.45, "LAK": 0.43, "HSE06": 0.46}}, {"nucleus": "¹¹⁵In of atom 8", "is": "the nearest metal to an H on metal", "neighbours": "O at 2.01, 2.14, 2.20 and 2.22 Å; H at 1.85 Å; nearest metal Ga at 2.86 Å", "from_the_defect_Å": 1.85, "in_the_perfect_film": "O at 2.00, 2.09, 2.15, 2.17 and 2.20 Å; nearest metal Ga at 2.82 Å", "moved_from_there_Å": 0.14, "in_the_perfect_film_in_r²SCAN": {"C_Q_MHz": -150, "η": 0.36}, "C_Q_MHz": {"r²SCAN": 144, "LAK": 142, "HSE06": 150}, "η": {"r²SCAN": 0.61, "LAK": 0.6, "HSE06": 0.65}}], "other_atoms_within_4_Å": {"columns": "the atom (and its neighbours), its distance from the defect in Å, C_Q in MHz in the perfect film in r²SCAN, the same here in r²SCAN, LAK and HSE06, and η here in r²SCAN", "rows": ["In 30 (5 O and 1 H, was 6 O) 2.12 166 -156 -155 -166 0.96", "In 31 (4 O, was 5 O) 2.58 189 192 190 199 0.76", "O 76 (In3Zn) 2.67 3.04 3.22 2.96 3.43 0.14", "Ga 50 (4 O) 2.73 -19.0 -24.9 -25.1 -26.1 0.94", "O 83 (In3) 2.83 5.33 5.86 5.43 6.14 0.13", "O 166 (In2Ga) 2.83 4.85 5.32 4.93 5.59 0.12", "O 78 (In3Ga) 2.97 3.21 3.35 3.12 3.50 0.20", "O 101 (InGaZn) 3.07 5.44 5.43 5.05 5.65 0.25", "O 130 (In2Ga) 3.19 5.09 5.39 4.94 5.64 0.57", "O 131 (In2Ga) 3.26 6.03 6.15 5.71 6.43 0.63", "O 163 (In3Ga) 3.33 1.68 1.93 1.77 2.00 0.59", "O 140 (In2Ga2) 3.69 2.48 2.35 2.23 2.43 0.77", "In 2 (6 O) 3.69 141 140 138 148 0.45", "O 132 (In2GaZn) 3.76 -2.56 -2.49 -2.48 -2.55 0.57", "Ga 55 (4 O) 3.81 -22.6 -23.7 -23.8 -24.7 0.32", "Zn 61 (5 O) 3.88 -24.6 -22.8 -23.1 -23.7 0.85", "O 120 (In2GaZn) 3.89 -2.63 -2.73 -2.60 -2.87 0.57"]}, "run_times": ["r²SCAN ground state, with core levels and field gradients, in VASP, 2 runs (174 atoms): 683 to 734 s each on 16 vCPUs (AMD EPYC, Intel Xeon).", "LAK ground state, with core levels and field gradients, in VASP (174 atoms): 680 s on 16 vCPUs (Intel Xeon).", "HSE06 ground state, with core levels and field gradients, in VASP (174 atoms): 3,009 s on 16 vCPUs (Intel Xeon)."]}